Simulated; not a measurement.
{"formula": "CuBr", "space_group": "F-43m", "property": "relaxed structure and ground state", "method": {"name": "HSEsol", "program": "dft", "in_general": "The crystal is relaxed with density functional theory in a plane-wave PAW code, using HSEsol, a hybrid of PBEsol with a quarter of exact exchange at short range, with spin. DFT starts from a learned potential's guess (PET-MAD or PET-OMat) where that lies near the starting structure, and from the starting structure too where the guess goes far. A few collinear magnetic orders are tried wherever a moment survives, and the relaxation keeps the starting symmetry unless such an order lowers it. All this is at 0 K, for perfectly ordered crystals, without zero-point energy, spin–orbit coupling, a Hubbard U or long-range dispersion forces. Here r²SCAN relaxes each crystal first and searches its magnetic orders. HSEsol then relaxes it again on a coarser k-mesh, and its energy is corrected to the usual mesh by the change that r²SCAN shows between the two. In HSE06, where we tested it, that leaves an error of about 2 meV per atom in an insulator, and up to 20 in a metal. Where both functionals give a crystal no moments and a gap of over 0.15 eV, and r²SCAN shows that the coarser mesh displaces its structure, that is corrected in the same way.", "caveats": ["HSEsol keeps HSE06's screening length, which HSE06's authors chose partly by its agreement with 13 solids' measured band gaps, and this crystal may have been among them."]}, "structure": {"cell": {"a": 5.629}, "sites": [["Cu", "4a", 0, 0, 0], ["Br", "4c", 0.25, 0.25, 0.25]], "relaxed_in": "HSEsol", "starting_structure": "a measured one from the Crystallography Open Database", "before_relaxation": {"space_group": "F-43m", "cell": {"a": 5.695}, "sites": [["Cu", "4a", 0, 0, 0], ["Br", "4c", 0.25, 0.25, 0.25]]}}, "values": {"volume_Å3_per_atom": 22.29, "density_g_per_cm3": 5.34, "formation_energy_eV_per_atom": -0.493, "band_gap_eV": 2.08, "least_direct_gap_eV": 2.08, "magnetic_order": "none"}, "measured": ["Measured at an unlisted temperature: a = 5.695 Å (Hull and Keen, Physical Review B, 1994; COD 9013929). The relaxed volume is 3.4% smaller."], "notes_on_the_results": {"notes": ["Relaxed CuBr: space group F-43m, 2 atoms in the primitive cell, 22.29 Å³ per atom, 5.34 g/cm³", "Neighbours: Cu has 4 Br at 2.44 Å [CuBr₄ tetrahedron]. Br has 4 Cu at 2.44 Å. The shortest Cu–Cu distance is 3.98 Å.", "Formation energy: −0.493 eV per atom, from fcc Cu (space group Fm-3m) and solid Br₂ (space group Cmce).", "Magnetism: no moments. No lower state with moments came from a search in r²SCAN, or from a start with high spins in HSEsol.", "r²SCAN had relaxed the crystal to 22.61 Å³ per atom.", "Band gap (HSEsol): 2.08 eV, direct, at Γ. On this structure r²SCAN's gap is 0.93 eV, and direct."]}, "run_times": {"this_calculation": ["r²SCAN single point, 8 runs: from 1 s (2 atoms, 7×7×7 k-mesh, light settings) to 14 s (4 atoms, 256 k-points, spin-polarised, light settings) on 4 vCPUs (Intel Xeon), summing to 30 s.", "r²SCAN relaxation (2 atoms, 432 k-points, 4 steps): 5 s on 4 vCPUs (Intel Xeon).", "HSEsol single point, 5 runs (2 atoms): from 4 s to 13 s (both of those: 6×6×6 k-mesh) on 16 vCPUs (Intel Xeon), summing to 43 s.", "PBEsol+U single point (2 atoms, 4×4×4 k-mesh, spin-polarised): 2 s on 4 vCPUs (Intel Xeon).", "HSEsol relaxation (2 atoms, 6×6×6 k-mesh, 4 steps): 78 s on 16 vCPUs (Intel Xeon).", "r²SCAN single point with band energies, 2 runs (2 atoms, 8×8×8 k-mesh): 3 s (bands at 108 k-points) and 8 s (bands at 2 k-points) on 4 vCPUs (Intel Xeon).", "Together these used 35 vCPU-minutes."]}}